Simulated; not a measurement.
{"formula": "IrPd2Bi4", "space_group": "C2/m", "property": "Bader charges", "method": {"name": "r²SCAN, with Bader's analysis of the density", "program": "our DFT code", "known_error": "In our tests on over 100 crystals, our DFT code's and VASP's mean charges of an element differed by 0.01 e in the median, and by about 0.3 e at most, in perchlorates, where our DFT code's match a calculation with all the electrons."}, "notes": ["Sites are numbered by element in the order of the structure's list, and are given only where an element's atoms differ by 0.05 e or more.", "A Bader charge is not an oxidation state: in a salt it's usually smaller, and in an alloy it also counts how the atoms share the space.", "Our own script averages the atoms' charges, and gives any maximum of the density on a bond between two like atoms of a non-metal or metalloid to those atoms.", "Electrons between the atoms, as in an electride, count as an atom's unless the density has a maximum there.", "The values leave out spin–orbit coupling."], "values": {"mean_charges_e": {"Ir": -0.78, "Pd": -0.46, "Bi": 0.42}, "charges_of_unlike_sites_e": {"Bi1": 0.36, "Bi2": 0.48}, "mean_basin_volumes_Å3": {"Ir": 21.9, "Pd": 20.4, "Bi": 26.5}}, "structure": {"cell": {"a": 13.267, "b": 4.181, "c": 7.062, "beta": 120.39}, "sites": [["Ir", "2a", 0, 0, 0], ["Pd", "4i", 0.2559, 0, 0.2751], ["Bi", "4i", 0.1129, 0, 0.457], ["Bi", "4i", 0.3752, 0, 0.0379]], "relaxed_in": "r²SCAN", "starting_structure": "a calculated one from the Alexandria database"}, "ground_state": {"method": "r²SCAN", "program": "our DFT code", "energy_above_hull_meV_per_atom": 52, "magnetic_order": "none"}, "run_times": {"this_property": ["Our DFT code, r²SCAN single point with Bader charges (7 atoms, 560 k-points): 12 s on 16 vCPUs (AMD EPYC)."]}}